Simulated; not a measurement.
{"formula": "HfPd6Au5", "space_group": "Cmmm", "property": "electric field gradients and quadrupole couplings", "method": {"name": "r²SCAN", "program": "our DFT code", "known_error": "These runs use's own PAW data, which differ from the ground state's."}, "notes": ["The gradients are for atoms at rest. Vzz is the tensor's principal value of largest size. A coupling is the size of eQVzz/h, for the isotope's tabulated quadrupole moment Q (Stone, IAEA, INDC(NDS)-0833, 2021). A site's number counts its element's sites in the structure's order.", "Spin–orbit coupling is left out, which can move the gradients at and beside Hf and Au. In our tests it moved some heavy elements' by next to nothing, and Bi's in Bi₂Se₃ by over half."], "caution": "Some of these results are doubtful; see the notes after them.", "structure": {"cell": {"a": 4.115, "b": 12.292, "c": 7.724}, "sites": [["Hf", "2a", 0, 0, 0], ["Pd", "4l", 0, 0.5, 0.2419], ["Pd", "8n", 0, 0.1642, 0.2469], ["Au", "2d", 0, 0, 0.5], ["Au", "4i", 0, 0.3332, 0], ["Au", "4j", 0, 0.3349, 0.5]], "relaxed_in": "r²SCAN", "starting_structure": "a calculated one from the Alexandria database"}, "values": {"sites": {"Hf": {"Vzz_1e21_V_per_m2": -2.02, "asymmetry": 0.69, "isotope": "177Hf", "quadrupole_coupling_size_MHz": 165, "highest_NQR_line_MHz": 33.6}, "Pd1": {"Vzz_1e21_V_per_m2": -6.23, "asymmetry": 0.21, "isotope": "105Pd", "quadrupole_coupling_size_MHz": 99.4, "highest_NQR_line_MHz": 29.6}, "Pd2": {"Vzz_1e21_V_per_m2": 5.9, "asymmetry": 0.25, "isotope": "105Pd", "quadrupole_coupling_size_MHz": 94.2, "highest_NQR_line_MHz": 27.9}, "Au1": {"Vzz_1e21_V_per_m2": -3.65, "asymmetry": 0.51, "Vzz_axis": "along b", "isotope": "197Au", "quadrupole_coupling_size_MHz": 48.3, "highest_NQR_line_MHz": 25.2}, "Au2": {"Vzz_1e21_V_per_m2": -8.03, "asymmetry": 0.11, "Vzz_axis": "along c", "isotope": "197Au", "quadrupole_coupling_size_MHz": 106, "highest_NQR_line_MHz": 53.2}, "Au3": {"Vzz_1e21_V_per_m2": 3.27, "asymmetry": 0.32, "Vzz_axis": "along b", "isotope": "197Au", "quadrupole_coupling_size_MHz": 43.2, "highest_NQR_line_MHz": 22.0}}}, "ground_state": {"method": "r²SCAN", "program": "our DFT code", "energy_above_hull_meV_per_atom": 0, "magnetic_order": "none"}, "notes_on_the_results": {"notes": ["At Au1, a coarser mesh of k-points changes the gradient by 5%.", "At Au3, a coarser mesh of k-points changes the gradient by 7%.", "By Löwdin's projections in our DFT code, Au1's d orbitals hold 9.75 electrons, and dxy + dx²−y² − (dxz + dyz)/2 − dz² is +0.01, with z along the axis of Vzz; Au2's d orbitals hold 9.65 electrons, and dxy + dx²−y² − (dxz + dyz)/2 − dz² is −0.03, with z along the axis of Vzz; Au3's d orbitals hold 9.75 electrons, and dxy + dx²−y² − (dxz + dyz)/2 − dz² is 0.00, with z along the axis of Vzz. These counts move charge from anions to cations, so they compare only between sites with like neighbours, and to about 0.03 electron. A positive imbalance makes Vzz more positive, but uneven p orbitals, which aren't counted, often outweigh it.", "The gradient at Pd1 and Pd2 is what is left of large parts that cancel. In our repeats of gradients over 0.3 × 10²¹ V/m² that passed our other checks, our DFT code's and VASP's sizes differed by over a quarter at 3 of 36 sites of Pd.", "The gradient at Au1, Au2 and Au3 is less sure than the known error says. Those of linear gold(I) were 11 to 38% too small, and those of square-planar gold(III) up to 1.9 mm/s off, most of all where the measured one is near zero.", "At Hf, Pd1 and Pd2, a coarser mesh of k-points may change the gradient by up to a quarter, or by 0.04 × 10²¹ V/m² where it is small."]}, "run_times": {"this_property": ["Our DFT code, r²SCAN single point with electric field gradients (12 atoms, 960 k-points): 2.7 min on 4 vCPUs (Intel Xeon).", "Our DFT code, r²SCAN single point with electric field gradients on a coarser k-mesh as a check (12 atoms, 432 k-points): 1.7 min on 4 vCPUs (Intel Xeon).", "Our DFT code, r²SCAN single point (12 atoms, 432 k-points): 58 s on 4 vCPUs (AMD EPYC).", "Together these used 21 vCPU-minutes."]}}